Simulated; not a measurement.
{"formula": "Sr2ScNi3As4", "space_group": "P-4m2", "property": "plasma frequency and Fermi velocity", "method": {"name": "r²SCAN", "program": "The DFT code and BoltzTraP2 26.3.1", "known_error": "In our tests on 28 metals, its plasma frequencies missed the measured ones by 13% in the median and were mostly too high, most of all in the magnets Fe and FeSn, at 1.7 and 2.6 times the measured."}, "notes": ["BoltzTraP2 interpolated the bands from 1768 irreducible k-points. The sums over the Fermi surface are at 300 K, without spin–orbit coupling. The plasma frequency is Drude's, unscreened. All electrons are taken to have one mean free path λ, which isn't calculated. Correlations that make electrons heavier are left out."], "structure": {"cell": {"a": 4.262, "c": 10.336}, "sites": [["Sr", "2g", 0, 0.5, 0.269], ["Sc", "1a", 0, 0, 0], ["Ni", "1b", 0.5, 0.5, 0], ["Ni", "2g", 0, 0.5, 0.605], ["As", "1c", 0.5, 0.5, 0.5], ["As", "1d", 0, 0, 0.5], ["As", "2g", 0, 0.5, 0.8509]], "relaxed_in": "r²SCAN", "starting_structure": "a calculated one from the Alexandria database"}, "values": {"plasma_frequency_eV": 2.67, "rms_fermi_velocity_1e5_m_per_s": 3.73, "resistivity_times_mean_free_path_1e-16_ohm_m2": 29.9, "lowest_plasma_frequency_eV": 0.99, "highest_plasma_frequency_eV": 3.2, "resistivity_times_mean_free_path_along_best_axis_1e-16_ohm_m2": 21.5, "resistivity_times_mean_free_path_along_worst_axis_1e-16_ohm_m2": 137}, "ground_state": {"method": "r²SCAN", "program": "dft", "energy_above_hull_meV_per_atom": 93, "magnetic_order": "none"}, "notes_on_the_results": {"notes": ["The plasma frequency is 3.20 eV in the ab plane and 0.99 along c, with a root mean square of 2.67. On their own k-mesh, these sums have 0.37 states per eV and atom at the Fermi level.", "The resistivity times λ is 21.5 × 10⁻¹⁶ Ω m² in the ab plane and 137 along c, with a harmonic mean of 29.9."]}, "run_times": {"this_property": ["r²SCAN single point with band energies (10 atoms, 256 k-points, bands at 50 k-points): 63 s on 4 vCPUs (Intel Xeon).", "r²SCAN single point with band energies, 9 runs (10 atoms, 256 k-points): from 14 s (bands at 126 k-points) to 61 s (bands at 884 k-points) on 16 vCPUs, summing to 4.7 min.", "BoltzTraP2, band interpolation and Boltzmann transport, 5 runs (10 atoms): from 3 s (7 bands, 50 irreducible k-points) to 20 s (6 bands, 1,768 irreducible k-points) on 4 vCPUs (Intel Xeon), summing to 36 s.", "Together these used 82 vCPU-minutes."]}}